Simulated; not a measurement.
{"material": "amorphous Sb₁₀Te₉₀", "family": "selector and phase-change alloys", "design": {"base": "Te", "second": "Sb", "second_percent": 10, "third": null, "third_percent": 0, "fourth": null, "fourth_percent": 0}, "nominal_atomic_percent": {"Sb": 10.0, "Te": 90.0}, "method": "One cell of this glass. A learned potential (a NEP) made a melt of about 100 atoms at 1400 K. The DFT code then cooled it on r²SCAN+rVV10's own forces, from 1200 to 300 K at 14 K/ps under 0.3 GPa, at Γ, with large-core PAW datasets, a cutoff of 300 eV, a smearing of 0.15 eV, steps of 12 fs and a loose convergence of the electrons. It then relaxed the atoms and the volume at 0 K, with its usual datasets. One cell's values scatter about the glass's. The load was chosen to bring six trial glasses near their measured densities when a learned potential cooled them. So fast a quench leaves more disorder than a real glass has, and the composition may really crystallise or unmix. The DFT code calculated the cells in r²SCAN+rVV10 at Γ, without spin. A cell counts as relaxed if no force is over 0.15 eV/Å. A learned potential proposes how the ions follow a strain or a field, and directions in which it slides are pinned. That can leave one cell's modulus a fifth too high. The moduli are Voigt's averages, an upper bound. Neighbours are counted within 0.4 Å of the sum of their covalent radii but not across four-membered rings, and their means are over the atoms. The mean bond length averages each kind of bond's median. The formation energy is from the elements' crystals, in the same build and at the same cutoff but on their own k-meshes, with no correction. The electrons' responses are plain r²SCAN's. ε∞ and the Born charges are by perturbation theory, on a shifted 2×2×2 mesh. The spectrum is the DFT code's, of independent electrons on a 2×2×2 mesh, with the empty bands raised by HSE06's shift. Tauc's line is fitted where α is 100,000 to 400,000 per cm. The index is at 1550 nm, from that spectrum alone. The index leaves out the defects' absorption, below the Tauc gap or under 0.25 eV in r²SCAN. From that cut up to the foot of the range of Tauc's fit, or to 0.2 eV above the cut if that is higher, ε₂ is capped by a curve of Tauc's form, (1 − cut/E)², which is scaled to meet the spectrum there, so that ε₂ falls to zero with no step. That shape is a choice. The cut, and the share of ε₂ that the cap keeps, are the whole glass's. A nearly gapless cell's index can be a fifth from the others'. In plain r²SCAN this cell's gap is 0.65 eV at Γ, but 0.46 eV on the spectrum's mesh, so a gap at Γ overstates its band gap.", "check_against_measurements": "None of these values has been checked against measurements.", "atoms_in_the_cell": {"Sb": 10, "Te": 90}, "density_g_per_cm3": 5.671, "youngs_modulus_gpa": null, "mean_coordination": 2.3, "mean_bond_length_angstrom": 2.833, "formation_energy_ev_per_atom": 0.093, "static_dielectric_constant": 29.592, "refractive_index": 4.553, "tauc_gap_ev": 0.725, "bulk_modulus_gpa": null, "shear_modulus_gpa": null, "electronic_dielectric_constant": 17.74, "hse06_gap_between_levels_at_gamma_ev": 0.942, "failures": [], "structure_relaxed_by_dft": {"cubic_cell_side_angstrom": 15.493, "positions_angstrom": {"Sb": [[12.658, 13.203, 15.106], [10.903, 4.176, 13.207], [1.496, 15.333, 2.116], [3.798, 11.48, 6.313], [14.586, 8.824, 14.306], [7.785, 10.877, 13.252], [13.809, 1.935, 7.376], [3.151, 4.746, 11.86], [0.244, 4.841, 11.512], [6.544, 3.613, 1.638]], "Te": [[0.483, 7.031, 0.506], [8.296, 2.414, 11.664], [4.137, 2.474, 2.614], [12.824, 1.856, 10.219], [0.195, 8.039, 7.097], [13.315, 13.889, 7.741], [7.552, 0.988, 4.069], [2.406, 1.287, 8.054], [9.554, 1.825, 9.228], [10.224, 11.339, 9.462], [9.857, 1.045, 1.351], [7.716, 15.448, 8.251], [10.599, 6.408, 6.636], [2.346, 1.665, 14.039], [14.528, 0.247, 0.742], [14.837, 10.609, 6.586], [8.778, 9.44, 3.232], [5.312, 14.417, 12.813], [0.439, 10.998, 0.165], [13.572, 4.738, 7.548], [5.004, 1.737, 13.155], [4.359, 5.048, 7.74], [5.326, 9.091, 6.055], [3.744, 0.232, 5.795], [5.157, 11.048, 12.292], [6.461, 12.295, 3.743], [0.022, 2.026, 11.178], [3.775, 8.984, 2.13], [6.286, 12.776, 6.726], [0.854, 8.635, 11.974], [11.501, 11.257, 13.368], [3.672, 6.412, 3.208], [7.428, 1.51, 15.406], [9.772, 13.336, 0.627], [12.872, 12.981, 3.558], [11.014, 9.115, 7.093], [6.693, 6.717, 13.896], [9.896, 3.204, 5.078], [1.014, 9.182, 2.524], [8.538, 9.884, 5.911], [8.138, 5.86, 7.646], [0.566, 11.865, 8.79], [13.012, 0.222, 3.066], [9.458, 15.0, 13.035], [12.437, 5.955, 14.87], [6.861, 9.251, 15.467], [6.707, 4.59, 10.909], [11.373, 1.1, 6.161], [10.102, 12.771, 3.33], [1.05, 12.968, 3.524], [3.853, 6.768, 10.081], [6.427, 12.111, 0.731], [15.225, 4.61, 14.274], [13.743, 11.421, 11.628], [3.056, 7.468, 5.745], [1.039, 14.683, 5.724], [4.843, 5.152, 15.387], [6.44, 1.779, 6.557], [12.105, 0.026, 13.483], [15.27, 12.892, 13.433], [15.272, 2.639, 4.485], [8.546, 13.154, 10.835], [12.585, 6.277, 3.44], [7.031, 8.947, 9.201], [10.823, 12.75, 7.183], [0.756, 4.943, 8.1], [8.719, 8.834, 11.474], [13.462, 8.527, 8.982], [3.657, 14.443, 9.035], [3.089, 7.437, 13.043], [10.347, 7.793, 0.199], [12.756, 7.24, 11.298], [14.912, 4.892, 2.77], [5.491, 14.832, 3.082], [4.787, 2.947, 9.579], [3.682, 11.576, 0.246], [8.872, 5.241, 14.91], [10.688, 3.543, 2.428], [2.865, 14.258, 15.366], [12.987, 14.498, 10.481], [6.123, 11.562, 9.682], [2.89, 10.445, 8.811], [8.578, 6.615, 3.216], [6.745, 5.894, 5.107], [2.827, 14.15, 11.627], [2.217, 3.404, 0.771], [12.973, 9.005, 3.569], [10.669, 5.461, 10.7], [1.969, 3.709, 5.861], [12.28, 9.788, 0.954]]}}, "notes_on_the_results": {"why_null": "Values of youngs_modulus_gpa, bulk_modulus_gpa and shear_modulus_gpa that aren't known to be sound are left out."}, "run_times": ["melt and quench on a learned NEP in LAMMPS, and an anneal on PET-MAD-S 1.6, of which only 4 hot melts are used here, 6 runs (100 atoms): 947 to 1,187 s each on 4 vCPUs (AMD EPYC).", "r²SCAN+rVV10 dynamics in the DFT code, for one of a quench's four stages, 16 runs (100 atoms): 2,292 to 7,363 s each on 16 vCPUs (AMD EPYC, Intel Xeon).", "r²SCAN+rVV10 relaxation, 4 runs (100 atoms): 169 to 546 s each on 8 vCPUs (Intel Xeon).", "r²SCAN+rVV10 elastic constants in the DFT code, with the ions' moves proposed by the learned potential PET-MAD-S 1.6, 4 runs (100 atoms): 222 to 330 s each on 16 vCPUs (AMD EPYC, Intel Xeon).", "r²SCAN optical spectrum and HSE06 levels in the DFT code, 4 runs (100 atoms): 142 to 359 s each on 16 vCPUs (AMD EPYC, Intel Xeon).", "r²SCAN response to a field in the DFT code, 3 runs (100 atoms): 545 to 1,507 s each on 16 vCPUs (AMD EPYC, Intel Xeon).", "r²SCAN+rVV10 force constants in the DFT code, along moves proposed by the learned potential PET-MAD-S 1.6, 3 runs (100 atoms): 153 to 540 s each on 16 vCPUs (AMD EPYC, Intel Xeon)."]}